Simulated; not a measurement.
{"material": "AuGa on AlGaAs₂(001)", "family": "metallic compounds on III–V and II–VI semiconductors", "design": {"semiconductor": "AlGaAs2", "face": "(001)", "contact": "AuGa"}, "name": "AuGa on AlGaAs₂(001)", "semiconductor": "AlGaAs2", "semiconductor_face": "(001)", "contact": "AuGa", "contact_structure": "relaxed from COD 9008926", "contact_space_group": "Pnma", "spin": "none, so any magnetic order is left out", "terminating_element": null, "segregated_element": null, "method": "Periodic cells of alternating semiconductor and contact, each with two interfaces and its own orientation of the contact, which takes the strain. The learned potential PET-MAD chose each cell's endings and arrangement. Our DFT code then relaxed all but the semiconductor's middle in r²SCAN (PAW, 480 eV). A barrier joins r²SCAN's Fermi level to the bulk's HSE06 band edges through the electrostatic potential in that middle, with spin–orbit coupling in the valence edge. It and the interface energy are means of the cell's two interfaces. The interface energy is against the bulk semiconductor and the strained contact, whose strain energy is the learned potential's, at the chemical potentials given, which are in the middle of any range that is left free, and against the pure element for any added atoms. That with no reservoir has each cell at the potentials that favour it least, of those that the two crystals allow with the difference between the two mixed elements held as given. A relaxation has settled once its forces are under 0.12 eV/Å and the next step promises under 0.03 eV, or once they are under 0.35 eV/Å and two steps have gained under 0.03 eV.", "check_against_measurements": {"summary": "This method failed its comparison with measurements on such contacts. Against 47 published barriers of cleanly laid contacts on III–V crystals, nearly all pure metals and two on an antimony-covered face, it was 0.30 eV off (root mean square), and 0.19 eV too low on average. The difference between two contacts on one crystal was 0.22 eV off, which is worse than the 0.17 eV of predicting none, though the difference between two semiconductors under one metal did beat that. These compounds, the ordered alloys and interface energies are unchecked. So these values are this method's, and aren't known to be a real contact's.", "properties": {}}, "notes": ["with one cell, the barrier is that of the arrangement found, and another search could give a different one", "arsenic's chemical potential is against its layers as r²SCAN relaxed them, which lie much further apart than in grey arsenic", "every interface is clean and at 0 K; the search lets the outer 3 to 4 Å of each crystal mix, which for a reactive metal can take up most or all of the contact, as that may be only 11 Å thick", "the search is short and can miss the lowest arrangement, and the barriers have no image lowering or band bending", "the k-mesh is shifted to leave out the zone's centre, so states at a band's very edge aren't sampled; a negative barrier means that the Fermi level lies in the band, and its size is rough", "VASP supplied the band edges' small steps from the k-mesh to the true extrema, and the spin–orbit shift", "the two mixed elements' chemical potentials differ as the energies of formation of AlAs and GaAs do, or as nearly as the contact allows", "AlGaAs₂ is an ordered crystal, which stands for the alloy with equal parts", "a parent compound's calculated gap is 0.2 to 0.4 eV too narrow, so this crystal's is probably narrower than the real alloy's"], "caution": "Some of these results are doubtful; see the notes after them.", "electron_barrier_eV": 1.06, "hole_barrier_eV": 0.68, "hse06_band_gap_eV": 1.74, "interface_energy_J_per_m2": 0.79, "interface_energy_with_no_reservoir_J_per_m2": 0.87, "values_are": "means over the cells", "cells_without_a_result": 0, "barrier_standard_error_eV": 0.14, "barrier_standard_error_is": "from the 0.14 eV by which such a contact's cells usually scatter", "chemical_potentials_against_the_elements_eV": {"Al": -0.57, "Ga": -0.22, "As": -0.68, "Au": -0.22}, "cells": [{"contact_face": "(010)", "contact_strains_percent": [2.5, -0.0], "area_angstrom2": 80.6, "formula": "Al20As40Au37Ga61", "electron_barrier_eV": 1.06, "hole_barrier_eV": 0.68, "interface_energy_J_per_m2": 0.79, "k_mesh": [4, 4, 1], "largest_force_eV_per_angstrom": 0.071, "relaxation_settled": true, "thickest_mixed_layer_angstrom": 0.0, "contact_atoms": 73, "contact_atoms_over_3.6_angstrom_from_the_semiconductors": 56, "structure_from_the_learned_potential": {"lattice_angstrom": [[4.015, 8.029, 0.0], [-8.029, 4.015, 0.0], [1.07, -0.652, 40.923]], "species": ["Ga", "Au", "Au", "Ga", "Au", "Ga", "Ga", "Au", "Ga", "Au", "Au", "Ga", "Au", "Ga", "Ga", "Au", "Ga", "Ga", "Ga", "Ga", "Ga", "As", "As", "As", "As", "As", "Al", "Al", "Al", "Al", "Al", "As", "As", "As", "As", "As", "Ga", "Ga", "Ga", "Ga", "Ga", "As", "As", "As", "As", "As", "Al", "Al", "Al", "Al", "Al", "As", "As", "As", "As", "As", "Ga", "Ga", "Ga", "Ga", "Ga", "As", "As", "As", "As", "As", "Al", "Al", "Al", "Al", "Al", "As", "As", "As", "As", "As", "Ga", "Ga", "Ga", "Ga", "Ga", "As", "As", "As", "As", "As", "Al", "Al", "Al", "Al", "Al", "As", "As", "As", "As", "As", "Ga", "Ga", "Ga", "Ga", "Ga", "Au", "Au", "Ga", "Ga", "Ga", "Au", "Ga", "Au", "Au", "Au", "Au", "Ga", "Ga", "Au", "Ga", "Au", "Ga", "Ga", "Ga", "Ga", "Ga", "Au", "Au", "Au", "Au", "Ga", "Ga", "Ga", "Ga", "Au", "Au", "Au", "Au", "Ga", "Ga", "Ga", "Ga", "Au", "Au", "Au", "Au", "Ga", "Ga", "Ga", "Ga", "Au", "Au", "Au", "Au", "Ga", "Ga", "Ga", "Ga", "Au", "Au", "Au", "Au"], "cartesian_positions_angstrom": [[-2.877, 9.996, -16.581], [-1.128, 8.083, -16.568], [0.87, 2.156, -16.649], [-4.773, 5.216, -16.522], [-4.454, 7.8, -16.494], [1.368, 7.274, -16.379], [-0.909, 4.129, -16.363], [-2.156, 1.745, -16.184], [1.97, 5.114, -14.912], [-6.373, 3.877, -14.944], [-3.199, 4.017, -14.912], [-2.897, 6.66, -14.684], [-0.402, 5.998, -14.574], [-0.393, 9.789, -14.579], [-0.207, 1.848, -14.326], [-3.704, 9.551, -14.042], [-0.074, 3.973, -12.933], [-0.134, 7.929, -12.873], [-3.979, 11.791, -12.813], [-3.991, 4.869, -12.632], [-4.0, 7.553, -12.46], [1.963, 7.995, -11.484], [-6.007, 4.069, -11.363], [-1.998, 4.08, -11.368], [1.899, 3.982, -11.35], [-1.95, 8.028, -11.203], [-2.03, 2.001, -10.026], [2.005, 6.029, -9.978], [-1.96, 10.094, -9.912], [-6.099, 6.028, -9.89], [-1.953, 6.008, -9.842], [-4.012, 10.058, -8.557], [-3.978, 2.017, -8.521], [-4.034, 6.023, -8.528], [-0.07, 2.003, -8.516], [0.054, 6.015, -8.478], [-4.011, 8.04, -7.117], [3.998, 8.027, -7.097], [-4.011, 4.028, -7.091], [0.012, 8.039, -7.085], [0.004, 4.004, -7.075], [-6.028, 4.013, -5.675], [2.021, 4.012, -5.668], [2.01, 8.03, -5.654], [-2.008, 4.019, -5.66], [-2.007, 8.033, -5.676], [-2.007, 10.037, -4.256], [-6.022, 6.022, -4.256], [2.007, 6.022, -4.256], [-2.007, 2.007, -4.256], [-2.007, 6.022, -4.256], [0.0, 10.037, -2.844], [-4.015, 6.022, -2.844], [-4.015, 10.037, -2.844], [0.0, 2.007, -2.844], [0.0, 6.022, -2.844], [-4.015, 4.015, -1.422], [-4.015, 8.029, -1.422], [0.0, 0.0, -1.422], [0.0, 4.015, -1.422], [0.0, 8.029, -1.422], [-6.022, 4.015, 0.0], [2.007, 4.015, 0.0], [2.007, 8.029, 0.0], [-2.007, 4.015, 0.0], [-2.007, 8.029, 0.0], [-2.007, 10.037, 1.411], [-6.022, 6.022, 1.411], [2.007, 6.022, 1.411], [-2.007, 2.007, 1.411], [-2.007, 6.022, 1.411], [0.0, 10.037, 2.822], [-4.015, 6.022, 2.822], [-4.015, 10.037, 2.822], [0.0, 2.007, 2.822], [0.0, 6.022, 2.822], [-4.015, 4.015, 4.245], [-4.015, 8.029, 4.245], [0.0, 0.0, 4.245], [0.0, 4.015, 4.245], [0.0, 8.029, 4.245], [-6.029, 4.036, 5.688], [2.011, 3.949, 5.667], [2.014, 8.009, 5.689], [-1.996, 4.055, 5.646], [-2.023, 8.037, 5.691], [-1.961, 2.058, 7.021], [2.005, 5.938, 7.052], [-2.08, 10.062, 7.08], [-2.007, 6.029, 7.105], [-6.021, 6.003, 7.167], [-4.004, 2.031, 8.354], [0.02, 5.94, 8.507], [-4.085, 10.032, 8.533], [-0.028, 2.029, 8.575], [-3.978, 5.962, 8.604], [0.552, 8.041, 9.654], [3.216, 8.054, 9.841], [-3.736, 8.021, 9.962], [-3.929, 3.879, 9.973], [-0.206, 4.001, 10.074], [-1.504, 8.458, 11.192], [-2.104, 3.644, 11.774], [-5.521, 7.273, 11.811], [0.932, 9.274, 11.944], [-7.649, 3.988, 11.988], [-5.186, 3.198, 12.103], [-1.664, 6.134, 12.164], [0.862, 5.191, 12.163], [-3.961, 9.381, 12.301], [-6.135, 5.511, 13.578], [-1.28, 1.122, 13.797], [-3.593, 4.53, 13.774], [2.454, 6.538, 13.816], [0.013, 7.464, 13.842], [-0.015, 3.347, 13.757], [-3.335, 7.104, 14.03], [-1.86, 9.364, 13.907], [-7.697, 4.087, 15.57], [-1.643, 6.057, 15.646], [0.597, 9.274, 15.598], [-5.507, 7.189, 15.526], [-5.211, 3.255, 15.512], [0.803, 5.158, 15.559], [-2.009, 3.44, 15.627], [-4.044, 9.46, 15.686], [0.143, 3.367, 17.36], [-1.876, 9.449, 17.336], [-3.648, 4.533, 17.371], [2.368, 6.557, 17.372], [-1.294, 1.146, 17.37], [-3.3, 7.17, 17.367], [-6.11, 5.408, 17.356], [-0.093, 7.451, 17.372], [-7.749, 4.089, 19.176], [-1.707, 6.092, 19.14], [0.58, 9.285, 19.127], [-5.463, 7.231, 19.117], [-5.282, 3.186, 19.183], [0.766, 5.175, 19.151], [-2.001, 3.446, 19.109], [-4.042, 9.464, 19.109], [0.078, 3.344, 20.923], [-1.906, 9.312, 20.865], [-3.572, 4.509, 20.913], [2.446, 6.508, 20.952], [-1.321, 1.145, 20.958], [-3.372, 7.159, 20.874], [-6.09, 5.455, 20.952], [-0.034, 7.447, 20.871], [-7.758, 4.095, 22.748], [-1.753, 6.106, 22.659], [0.644, 9.266, 22.689], [-5.455, 7.379, 22.636], [-5.247, 3.155, 22.544], [0.713, 5.202, 22.637], [-1.985, 3.437, 22.768], [-3.957, 9.504, 22.753]]}, "structure_relaxed_in_r2scan": {"lattice_angstrom": [[4.015, 8.029, 0.0], [-8.029, 4.015, 0.0], [1.077, -0.627, 40.983]], "species": ["Ga", "Au", "Au", "Ga", "Au", "Ga", "Ga", "Au", "Ga", "Au", "Au", "Ga", "Au", "Ga", "Ga", "Au", "Ga", "Ga", "Ga", "Ga", "Ga", "As", "As", "As", "As", "As", "Al", "Al", "Al", "Al", "Al", "As", "As", "As", "As", "As", "Ga", "Ga", "Ga", "Ga", "Ga", "As", "As", "As", "As", "As", "Al", "Al", "Al", "Al", "Al", "As", "As", "As", "As", "As", "Ga", "Ga", "Ga", "Ga", "Ga", "As", "As", "As", "As", "As", "Al", "Al", "Al", "Al", "Al", "As", "As", "As", "As", "As", "Ga", "Ga", "Ga", "Ga", "Ga", "As", "As", "As", "As", "As", "Al", "Al", "Al", "Al", "Al", "As", "As", "As", "As", "As", "Ga", "Ga", "Ga", "Ga", "Ga", "Au", "Au", "Ga", "Ga", "Ga", "Au", "Ga", "Au", "Au", "Au", "Au", "Ga", "Ga", "Au", "Ga", "Au", "Ga", "Ga", "Ga", "Ga", "Ga", "Au", "Au", "Au", "Au", "Ga", "Ga", "Ga", "Ga", "Au", "Au", "Au", "Au", "Ga", "Ga", "Ga", "Ga", "Au", "Au", "Au", "Au", "Ga", "Ga", "Ga", "Ga", "Au", "Au", "Au", "Au", "Ga", "Ga", "Ga", "Ga", "Au", "Au", "Au", "Au"], "cartesian_positions_angstrom": [[-2.871, 9.992, -16.561], [-1.189, 8.037, -16.533], [0.886, 2.213, -16.681], [-4.815, 5.173, -16.535], [-4.422, 7.797, -16.542], [1.347, 7.316, -16.398], [-0.923, 4.174, -16.4], [-2.064, 1.778, -16.21], [1.969, 5.098, -15.004], [-6.583, 3.962, -14.989], [-3.245, 3.979, -14.939], [-2.899, 6.63, -14.668], [-0.39, 5.993, -14.56], [-0.243, 9.664, -14.627], [-0.193, 1.946, -14.316], [-3.737, 9.58, -14.052], [-0.099, 4.027, -12.883], [-0.132, 7.878, -12.834], [-3.967, 11.796, -12.781], [-4.002, 4.81, -12.667], [-3.998, 7.569, -12.495], [1.973, 8.006, -11.464], [-5.996, 4.052, -11.348], [-2.018, 4.081, -11.335], [1.902, 3.985, -11.351], [-1.962, 8.028, -11.196], [-2.028, 2.001, -10.004], [2.019, 6.029, -9.972], [-1.957, 10.084, -9.898], [-6.094, 6.025, -9.893], [-1.955, 6.011, -9.829], [-4.008, 10.056, -8.54], [-3.978, 2.013, -8.503], [-4.036, 6.027, -8.516], [-0.062, 2.004, -8.506], [0.062, 6.017, -8.473], [-4.012, 8.04, -7.108], [4.0, 8.026, -7.093], [-4.01, 4.027, -7.088], [0.015, 8.036, -7.079], [0.005, 4.005, -7.074], [-6.027, 4.013, -5.676], [2.018, 4.012, -5.669], [2.011, 8.029, -5.656], [-2.007, 4.02, -5.663], [-2.007, 8.032, -5.677], [-2.007, 10.037, -4.256], [-6.022, 6.022, -4.256], [2.007, 6.022, -4.256], [-2.007, 2.007, -4.256], [-2.007, 6.022, -4.256], [0.0, 10.037, -2.844], [-4.015, 6.022, -2.844], [-4.015, 10.037, -2.844], [0.0, 2.007, -2.844], [0.0, 6.022, -2.844], [-4.015, 4.015, -1.422], [-4.015, 8.029, -1.422], [0.0, 0.0, -1.422], [0.0, 4.015, -1.422], [0.0, 8.029, -1.422], [-6.022, 4.015, 0.0], [2.007, 4.015, 0.0], [2.007, 8.029, 0.0], [-2.007, 4.015, 0.0], [-2.007, 8.029, 0.0], [-2.007, 10.037, 1.411], [-6.022, 6.022, 1.411], [2.007, 6.022, 1.411], [-2.007, 2.007, 1.411], [-2.007, 6.022, 1.411], [0.0, 10.037, 2.822], [-4.015, 6.022, 2.822], [-4.015, 10.037, 2.822], [0.0, 2.007, 2.822], [0.0, 6.022, 2.822], [-4.015, 4.015, 4.245], [-4.015, 8.029, 4.245], [0.0, 0.0, 4.245], [0.0, 4.015, 4.245], [0.0, 8.029, 4.245], [-6.025, 4.029, 5.675], [2.01, 3.943, 5.658], [2.014, 8.001, 5.68], [-1.999, 4.058, 5.638], [-2.019, 8.031, 5.681], [-1.955, 2.053, 7.008], [2.006, 5.929, 7.052], [-2.065, 10.054, 7.073], [-2.004, 6.029, 7.111], [-6.014, 5.994, 7.156], [-3.993, 2.01, 8.337], [0.021, 5.936, 8.507], [-4.067, 10.03, 8.512], [-0.022, 2.001, 8.538], [-3.985, 5.965, 8.61], [0.553, 8.028, 9.685], [3.211, 8.04, 9.839], [-3.754, 8.027, 9.952], [-3.891, 3.853, 9.944], [-0.256, 3.966, 10.026], [-1.532, 8.492, 11.194], [-2.113, 3.65, 11.74], [-5.626, 7.262, 11.718], [0.888, 9.307, 11.929], [-7.671, 3.958, 11.99], [-5.197, 3.203, 12.093], [-1.67, 6.161, 12.176], [0.788, 5.189, 12.151], [-4.028, 9.326, 12.255], [-6.11, 5.51, 13.534], [-1.287, 1.126, 13.749], [-3.581, 4.553, 13.743], [2.43, 6.511, 13.791], [0.013, 7.459, 13.87], [0.006, 3.362, 13.804], [-3.329, 7.124, 14.024], [-1.904, 9.387, 13.886], [-7.707, 4.094, 15.529], [-1.658, 6.069, 15.662], [0.585, 9.263, 15.612], [-5.495, 7.189, 15.496], [-5.217, 3.252, 15.504], [0.79, 5.156, 15.624], [-2.032, 3.436, 15.6], [-4.072, 9.461, 15.657], [0.129, 3.351, 17.38], [-1.903, 9.444, 17.319], [-3.641, 4.523, 17.38], [2.375, 6.577, 17.364], [-1.284, 1.156, 17.363], [-3.284, 7.175, 17.405], [-6.095, 5.421, 17.321], [-0.097, 7.467, 17.415], [-7.742, 4.112, 19.19], [-1.68, 6.075, 19.151], [0.57, 9.318, 19.131], [-5.434, 7.218, 19.109], [-5.303, 3.194, 19.175], [0.802, 5.17, 19.14], [-1.991, 3.453, 19.111], [-4.054, 9.471, 19.12], [0.098, 3.37, 20.935], [-1.923, 9.341, 20.887], [-3.572, 4.489, 20.925], [2.446, 6.54, 20.937], [-1.32, 1.161, 20.972], [-3.331, 7.153, 20.889], [-6.047, 5.473, 20.96], [-0.015, 7.468, 20.864], [-7.725, 4.146, 22.748], [-1.735, 6.102, 22.668], [0.634, 9.234, 22.756], [-5.42, 7.396, 22.624], [-5.266, 3.152, 22.598], [0.745, 5.236, 22.662], [-2.013, 3.435, 22.791], [-3.978, 9.548, 22.766]]}}], "notes_on_the_results": {"notes": ["the search could add or remove atoms at the chemical potentials given, as if from a reservoir, and the interface energy includes what that gained; had the two crystals been their only source, with pure elements left over or the alloy's proportions shifted, the same cells would give 0.87 J/m², or less if those elements reacted in turn", "along (001) this ordered alloy is a stack of pure planes, and the search tried only three of each face's four endings, so which parent compound's layer meets the contact, and a surplus of up to a plane, may come from that limit or from only a slight preference"]}, "run_times": ["structure search with the learned potential PET-MAD (158 atoms): 556 s on 16 vCPUs (Intel Xeon).", "r²SCAN relaxation in our DFT code (158 atoms): 333 s on 16 vCPUs (Intel Xeon).", "r²SCAN single point in our DFT code (158 atoms): 313 s on 60 vCPUs (AMD EPYC)."]}